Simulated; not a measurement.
{"formula": "RbK2BiBr6", "space_group": "R3", "property": "band gap under pressure", "method": {"name": "r²SCAN+rVV10, from cells of slightly less and more volume with the shape and atoms relaxed, at 0 K", "program": "dft", "known_error": "In our tests of r²SCAN on nine mostly stiff crystals without moments, the gap's dE/d ln V was on average 1.0 eV from the measured one and its dE/dP 7 meV per GPa, though a soft crystal's error per GPa can be many times that."}, "notes": ["The slopes leave out spin–orbit coupling, which can change them.", "The remaining notes are on the crystal's structure and ground state.", "Without spin–orbit coupling, the gap in r²SCAN+rVV10 of a compound of Pb, Bi or Po can be far wider than the real one, as it is in PbTe and Bi₂Te₃.", "With spin–orbit coupling a gap in r²SCAN+rVV10 is usually too narrow, so it needn't be nearer the real one than the gap without."], "caution": "Some of these results are doubtful; see the notes after them.", "values": {"gap_slope_with_pressure_meV_per_GPa": 58.0, "gap_slope_with_log_volume_eV": -0.77, "least_direct_gap_slope_with_log_volume_eV": -0.64, "hydrostatic_bulk_modulus_GPa": 13.2}, "structure": {"cell": {"a": 8.125, "c": 20.581}, "sites": [["Rb", "3a", 0, 0, 0], ["K", "3a", 0, 0, 0.2054], ["K", "3a", 0, 0, 0.7219], ["Bi", "3a", 0, 0, 0.5142], ["Br", "9b", 0.052, 0.3478, 0.1065], ["Br", "9b", 0.0616, 0.6725, 0.2676]], "relaxed_in": "r²SCAN+rVV10", "starting_structure": "a calculated one from the Alexandria database"}, "ground_state": {"method": "r²SCAN+rVV10", "program": "dft", "energy_above_hull_meV_per_atom": 45, "band_gap_eV": 4.1, "band_gap_with_spin_orbit_eV": 2.97, "magnetic_order": "none"}, "notes_on_the_results": {"notes": ["With 2% less and more volume (steps of 0.02 in ln V), and the shape and atoms relaxed, the pressure changes by +0.27 and −0.26 GPa, which is a bulk modulus of 13.2 GPa. Each 1% of volume changes a by 0.11% and c by 0.77%.", "The r²SCAN+rVV10 gap changes by +15 meV when squeezed and by −15 meV when stretched, so dE/d ln V is −0.77 eV and dE/dP is 58.0 meV per GPa.", "The least direct gap changes by +12 meV when squeezed and by −13 meV when stretched, so its dE/d ln V is −0.64 eV and its dE/dP is 48.1 meV per GPa.", "A slope of under 1 eV in the volume is within the method's error, so even its sign is unsure."]}, "run_times": {"this_property": ["r²SCAN+rVV10 relaxation in a fixed cell, 5 runs (10 atoms, 100 k-points): from 5 s (1 step) to 10 s (5 steps) on 16 vCPUs (AMD EPYC), summing to 38 s.", "r²SCAN+rVV10 single point with band energies, 3 runs (10 atoms, 3×3×3 k-mesh, bands at 15 k-points): 6 s each on 4 vCPUs (AMD EPYC), summing to 18 s.", "Together these used 11 vCPU-minutes."]}}